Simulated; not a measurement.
{"formula": "Ba2TiO4", "space_group": "P2_1/c", "property": "elastic stiffness", "method": {"name": "r²SCAN, from the stresses under strains of about 1% with the atoms relaxed, at 0 K", "program": "dft", "known_error": "In our tests of r²SCAN on semiconductors and insulators without moments, the bulk modulus was typically 6% from the measured one (167 crystals), and the shear modulus 4%, mostly too high (57)."}, "notes": ["The constants are the independent ones, in Voigt's notation, with x along a and y in the plane of a and b.", "The first three moduli are a polycrystal's, as Hill's means of Reuss's and Voigt's bounds, and they give the sound speeds and the Debye temperature. The hydrostatic bulk modulus is a single crystal's, in the limit of zero pressure. The minimum conductivity is Cahill's estimate of what vibrations alone would carry in the same solid fully disordered, at high temperature, and isn't the crystal's.", "An elastically stable crystal can still have unstable vibrations.", "The remaining notes are on the crystal's structure and ground state.", "In a wide-gap oxide of Ti, V, Nb, Ta, Mo or W, the gap in r²SCAN is typically 0 to 15% below the measured edge of absorption, by our tests."], "values": {"bulk_modulus_GPa": 69.8, "shear_modulus_GPa": 31.7, "young_modulus_GPa": 82.5, "poisson_ratio": 0.3, "elastically_stable": true, "elastic_constants_GPa": {"C11": 105, "C12": 44.4, "C13": 47.3, "C22": 140, "C23": 45.3, "C33": 113, "C44": 31.3, "C55": 24.3, "C66": 33.9, "C15": -8.0, "C25": -0.9, "C35": 3.7, "C46": -3.3}, "density_g_per_cm3": 5.16, "hydrostatic_bulk_modulus_GPa": 69.3, "bulk_modulus_bounds_GPa": [69.3, 70.3], "shear_modulus_bounds_GPa": [30.7, 32.7], "universal_anisotropy_index": 0.34, "bulk_over_shear_modulus": 2.2, "young_moduli_along_x_y_z_GPa": [76.3, 115, 84.9], "linear_compressibilities_along_x_y_z_per_TPa": [5.9, 3.7, 4.83], "longitudinal_sound_speed_km_per_s": 4.66, "transverse_sound_speed_km_per_s": 2.48, "mean_sound_speed_km_per_s": 2.77, "debye_temperature_K": 316, "minimum_lattice_thermal_conductivity_W_per_m_K": 0.79}, "measured": ["Measured: density 5.3 g/cm³ (pycnometric)."], "structure": {"cell": {"a": 6.147, "b": 7.682, "c": 11.873, "beta": 117.45}, "sites": [["Ba", "4e", 0.0252, -0.0011, 0.3007], ["Ba", "4e", 0.3069, 0.1595, 0.0744], ["Ti", "4e", 0.3434, 0.72, 0.0828], ["O", "4e", 0.1425, 0.6754, 0.6375], ["O", "4e", 0.2591, 0.6813, 0.428], ["O", "4e", 0.2791, 0.0091, 0.5656], ["O", "4e", 0.3336, 0.2397, 0.8116]], "relaxed_in": "r²SCAN", "starting_structure": "a measured one from the Crystallography Open Database"}, "ground_state": {"method": "r²SCAN", "program": "dft", "energy_above_hull_meV_per_atom": 0, "magnetic_order": "none"}, "run_times": {"this_property": ["r²SCAN relaxation in a fixed cell for the elastic constants, 9 runs (28 atoms, 40 k-points): from 24 s (3 steps) to 89 s (6 steps) on 16 vCPUs, summing to 7.8 min."]}}